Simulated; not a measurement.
{"material": "Mg₀.₁₈₇₅Zn₀.₈₁₂₅O/Cd₀.₂₅Zn₀.₇₅O on Cd₀.₂₅Zn₀.₇₅O(0001)", "family": "junctions of wurtzite nitrides and oxides", "design": {"substrate": "Cd0.25Zn0.75O", "face": "0001", "first": "Mg0.1875Zn0.8125O", "second": "Cd0.25Zn0.75O"}, "junction": "Mg₀.₁₈₇₅Zn₀.₈₁₂₅O/Cd₀.₂₅Zn₀.₇₅O on Cd₀.₂₅Zn₀.₇₅O(0001)", "substrate": "Cd0.25Zn0.75O", "face": "0001", "method": "VASP. Each layer is strained to the substrate's lattice and relaxed in r²SCAN+rVV10. Its band edges are HSE06's, plus the shift that spin–orbit coupling gives the valence edge in r²SCAN. A superlattice of the two, relaxed in r²SCAN, lines them up. An alloy's conduction edge is the centre of its lowest unfolded valley.", "check_against_measurements": {"summary": "Against ten measured wurtzite junctions, all with GaN or ZnO as one side, changes in the barrier for holes were worse than predicting none. That comes from ScAlN on GaN, which missed a second-hand value (Jin et al., 2020, as quoted by Lonergan et al., 2026) by 0.79 eV. Our DFT code gives the same barrier within 0.01, and the cause is unchecked. Scandium was left out of these rules after that was seen. The other nine missed by 0.07 on average, where their measured barriers average only 0.11 and none is over 0.25, so they miss the bar too. Of four barriers for electrons, two came out at about half the measured value, and one at over twice it. Larger barriers are unchecked, and the gaps weren't scored.", "properties": {"barrier for electrons": {"bar": "missed, with only four measured junctions against the six needed, which were 0.18 eV off on barriers that average 0.33", "least_change_taken_as_resolved": "0.35 eV"}, "barrier for holes": {"bar": "missed, with an error in a change of 0.25 eV, or 0.09 without one junction with scandium, where predicting no change has 0.17 and the bar is half of that", "least_change_taken_as_resolved": "0.35 eV"}}, "failed": {"barrier for holes, counting one junction with scandium, which was then left out of the family": "an error in a change of 0.25 eV, against a bar of 0.09 and 0.17 for predicting no change"}}, "limits": "The atoms are at rest and the interfaces abrupt. Each layer is taken as coherent and uniform, whether or not it could be grown so. This method's gaps are mostly too small, by up to about 0.3 eV in cubic III–V compounds, 0.5 in cubic II–VI ones and 0.9 in ZnO, so it can close a narrow gap that is really open. On this polar face the layers' polarisation gives them fields. The barriers are the steps at the interfaces, without those. An alloy's small cell can split its top valence bands without any strain, which lifts its valence edge. The small cell also mixes the valleys, so the conduction edge can lie 0.3 eV above the cell's lowest level, and is then uncertain by about 0.1. The line-up is the mean over two cuts of the alloy's cell, of which the first is shown.", "definition": "A barrier is the step in energy that a carrier meets in passing from the first layer into the second, as the mean of the superlattice's two interfaces. For electrons it is the second layer's conduction edge less the first's, and for holes the first layer's valence edge less the second's.", "barriers_eV": {"HSE06": {"electrons": -0.716, "holes": -0.255}, "HSE06 with spin–orbit coupling": {"electrons": -0.716, "holes": -0.245}}, "alignment_as_calculated": "of type I, with both carriers in the second layer, though its smaller barrier is near enough to zero for the method's error to change the type", "fields_along_0001_in_the_superlattices_layers_MV_per_cm": [5.1, -4.4], "first_layer": {"material": "Mg0.1875Zn0.8125O", "cell": "one special quasirandom structure of 32 atoms", "unstrained_a_by_Vegards_law_A": 3.229, "mean_strain_in_plane_percent": 2.82, "strain_along_growth_axis_percent": -3.61, "mean_tensile_stress_in_plane_GPa": 5.0, "mean_bond_lengths_A": {"Mg–O": 1.979, "Zn–O": 1.99}, "band_gap_eV": {"HSE06": 2.889, "HSE06 with spin–orbit coupling": 2.867}, "HSE06_valleys_above_conduction_edge_eV": {"Γ": [0.0], "U": [4.66, 4.64, 4.66], "M": [5.06, 5.01, 5.06], "K": [6.75]}, "r2SCAN_splitting_of_top_two_valence_bands_by_strain_and_the_cells_low_symmetry_eV": 0.042, "structure_before_relaxing": {"cell_A": [[6.64, 0.0, 0.0], [-3.32, 5.75, 0.0], [0.0, 0.0, 10.25]], "symbols": ["Mg", "O", "Zn", "O", "Zn", "O", "Zn", "O", "Zn", "O", "Zn", "O", "Zn", "O", "Zn", "O", "Mg", "O", "Zn", "O", "Zn", "O", "Zn", "O", "Zn", "O", "Mg", "O", "Zn", "O", "Zn", "O"], "positions_A": [[-0.0, 1.917, 1.281], [-0.0, 1.917, 3.203], [1.66, 0.958, 3.844], [1.66, 0.958, 0.641], [-0.0, 1.917, 6.406], [-0.0, 1.917, 8.328], [1.66, 0.958, 8.968], [1.66, 0.958, 5.765], [-1.66, 4.792, 1.281], [-1.66, 4.792, 3.203], [-0.0, 3.834, 3.844], [-0.0, 3.834, 0.641], [-1.66, 4.792, 6.406], [-1.66, 4.792, 8.328], [-0.0, 3.834, 8.968], [-0.0, 3.834, 5.765], [3.32, 1.917, 1.281], [3.32, 1.917, 3.203], [4.98, 0.958, 3.844], [4.98, 0.958, 0.641], [3.32, 1.917, 6.406], [3.32, 1.917, 8.328], [4.98, 0.958, 8.968], [4.98, 0.958, 5.765], [1.66, 4.792, 1.281], [1.66, 4.792, 3.203], [3.32, 3.834, 3.844], [3.32, 3.834, 0.641], [1.66, 4.792, 6.406], [1.66, 4.792, 8.328], [3.32, 3.834, 8.968], [3.32, 3.834, 5.765]]}, "structure_after_relaxing": {"cell_A": [[6.64, 0.0, 0.0], [-3.32, 5.75, 0.0], [0.0, 0.0, 10.046]], "symbols": ["Mg", "O", "Zn", "O", "Zn", "O", "Zn", "O", "Zn", "O", "Zn", "O", "Zn", "O", "Zn", "O", "Mg", "O", "Zn", "O", "Zn", "O", "Zn", "O", "Zn", "O", "Mg", "O", "Zn", "O", "Zn", "O"], "positions_A": [[-0.0, 1.91, 1.189], [-0.0, 1.914, 3.173], [1.671, 0.963, 3.711], [1.658, 0.967, 0.683], [0.0, 1.914, 6.228], [0.0, 1.915, 8.231], [1.658, 0.946, 8.737], [1.663, 0.959, 5.712], [-1.65, 4.809, 1.201], [-1.663, 4.792, 3.201], [-0.0, 3.835, 3.708], [-0.0, 3.828, 0.685], [-1.665, 4.786, 6.219], [-1.663, 4.786, 8.214], [0.0, 3.839, 8.738], [0.0, 3.829, 5.709], [3.32, 1.905, 1.18], [3.32, 1.926, 3.163], [4.969, 0.963, 3.711], [4.981, 0.966, 0.683], [3.32, 1.922, 6.238], [3.32, 1.92, 8.24], [4.982, 0.946, 8.737], [4.977, 0.959, 5.712], [1.65, 4.809, 1.201], [1.663, 4.792, 3.201], [3.32, 3.831, 3.701], [3.32, 3.832, 0.71], [1.665, 4.786, 6.219], [1.663, 4.786, 8.214], [3.32, 3.843, 8.757], [3.32, 3.827, 5.681]]}}, "second_layer": {"material": "Cd0.25Zn0.75O", "cell": "one special quasirandom structure of 32 atoms", "unstrained_a_by_Vegards_law_A": 3.32, "mean_strain_in_plane_percent": 0.0, "strain_along_growth_axis_percent": -0.28, "mean_tensile_stress_in_plane_GPa": 0.1, "mean_bond_lengths_A": {"Cd–O": 2.168, "Zn–O": 1.983}, "band_gap_eV": {"HSE06": 1.918, "HSE06 with spin–orbit coupling": 1.906}, "HSE06_valleys_above_conduction_edge_eV": {"Γ": [0.0], "U": [4.75, 4.77, 4.78], "M": [5.06, 5.05, 5.04], "K": [6.46]}, "r2SCAN_splitting_of_top_two_valence_bands_by_strain_and_the_cells_low_symmetry_eV": 0.038, "structure_before_relaxing": {"cell_A": [[6.64, 0.0, 0.0], [-3.32, 5.75, 0.0], [0.0, 0.0, 10.738]], "symbols": ["Cd", "O", "Zn", "O", "Zn", "O", "Zn", "O", "Zn", "O", "Cd", "O", "Zn", "O", "Zn", "O", "Zn", "O", "Zn", "O", "Cd", "O", "Zn", "O", "Zn", "O", "Zn", "O", "Cd", "O", "Zn", "O"], "positions_A": [[-0.0, 1.917, 1.342], [-0.0, 1.917, 3.356], [1.66, 0.958, 4.027], [1.66, 0.958, 0.671], [-0.0, 1.917, 6.711], [-0.0, 1.917, 8.725], [1.66, 0.958, 9.396], [1.66, 0.958, 6.04], [-1.66, 4.792, 1.342], [-1.66, 4.792, 3.356], [-0.0, 3.834, 4.027], [-0.0, 3.834, 0.671], [-1.66, 4.792, 6.711], [-1.66, 4.792, 8.725], [-0.0, 3.834, 9.396], [-0.0, 3.834, 6.04], [3.32, 1.917, 1.342], [3.32, 1.917, 3.356], [4.98, 0.958, 4.027], [4.98, 0.958, 0.671], [3.32, 1.917, 6.711], [3.32, 1.917, 8.725], [4.98, 0.958, 9.396], [4.98, 0.958, 6.04], [1.66, 4.792, 1.342], [1.66, 4.792, 3.356], [3.32, 3.834, 4.027], [3.32, 3.834, 0.671], [1.66, 4.792, 6.711], [1.66, 4.792, 8.725], [3.32, 3.834, 9.396], [3.32, 3.834, 6.04]]}, "structure_after_relaxing": {"cell_A": [[6.64, 0.0, 0.0], [-3.32, 5.75, 0.0], [0.0, 0.0, 10.708]], "symbols": ["Cd", "O", "Zn", "O", "Zn", "O", "Zn", "O", "Zn", "O", "Cd", "O", "Zn", "O", "Zn", "O", "Zn", "O", "Zn", "O", "Cd", "O", "Zn", "O", "Zn", "O", "Zn", "O", "Cd", "O", "Zn", "O"], "positions_A": [[0.019, 1.926, 1.296], [0.022, 1.822, 3.457], [1.659, 0.932, 4.019], [1.784, 0.894, 0.591], [0.002, 1.862, 6.733], [-0.017, 1.89, 8.755], [1.658, 0.94, 9.345], [1.556, 0.873, 6.012], [-1.665, 4.808, 1.267], [-1.747, 4.882, 3.225], [-0.016, 3.888, 4.087], [-0.019, 3.973, 0.593], [-1.691, 4.791, 6.734], [-1.711, 4.782, 8.727], [-0.041, 3.833, 9.324], [-0.093, 3.762, 6.275], [3.299, 1.9, 1.343], [3.3, 1.9, 3.354], [4.981, 0.956, 3.932], [4.854, 0.914, 0.663], [3.328, 1.941, 6.672], [3.315, 1.935, 8.861], [4.959, 0.964, 9.416], [5.104, 1.01, 5.893], [1.649, 4.796, 1.257], [1.747, 4.857, 3.241], [3.334, 3.851, 3.841], [3.319, 3.814, 0.743], [1.752, 4.791, 6.759], [1.672, 4.783, 8.938], [3.33, 3.826, 9.472], [3.478, 3.911, 5.802]]}}, "superlattice_before_relaxing": {"cell_A": [[6.64, 0.0, 0.0], [-3.32, 5.75, 0.0], [0.0, 0.0, 31.131]], "symbols": ["Mg", "O", "Zn", "O", "Zn", "O", "Zn", "O", "Zn", "O", "Zn", "O", "Zn", "O", "Zn", "O", "Mg", "O", "Zn", "O", "Zn", "O", "Zn", "O", "Zn", "O", "Mg", "O", "Zn", "O", "Zn", "O", "Mg", "O", "Zn", "O", "Zn", "O", "Zn", "O", "Mg", "O", "Zn", "O", "Zn", "O", "Mg", "O", "Cd", "O", "Zn", "O", "Zn", "O", "Zn", "O", "Zn", "O", "Cd", "O", "Zn", "O", "Zn", "O", "Zn", "O", "Zn", "O", "Cd", "O", "Zn", "O", "Zn", "O", "Zn", "O", "Cd", "O", "Zn", "O", "Cd", "O", "Zn", "O", "Zn", "O", "Cd", "O", "Zn", "O", "Zn", "O", "Zn", "O", "Zn", "O"], "positions_A": [[-0.0, 1.91, 1.189], [-0.0, 1.914, 3.173], [1.671, 0.963, 3.711], [1.658, 0.967, 0.683], [0.0, 1.914, 6.228], [0.0, 1.915, 8.231], [1.658, 0.946, 8.737], [1.663, 0.959, 5.712], [-1.65, 4.809, 1.201], [-1.663, 4.792, 3.201], [-0.0, 3.835, 3.708], [-0.0, 3.828, 0.685], [-1.665, 4.786, 6.219], [-1.663, 4.786, 8.214], [0.0, 3.839, 8.738], [0.0, 3.829, 5.709], [3.32, 1.905, 1.18], [3.32, 1.926, 3.163], [4.969, 0.963, 3.711], [4.981, 0.966, 0.683], [3.32, 1.922, 6.238], [3.32, 1.92, 8.24], [4.982, 0.946, 8.737], [4.977, 0.959, 5.712], [1.65, 4.809, 1.201], [1.663, 4.792, 3.201], [3.32, 3.831, 3.701], [3.32, 3.832, 0.71], [1.665, 4.786, 6.219], [1.663, 4.786, 8.214], [3.32, 3.843, 8.757], [3.32, 3.827, 5.681], [-0.0, 1.91, 11.235], [-0.0, 1.914, 13.219], [1.671, 0.963, 13.757], [1.658, 0.967, 10.729], [-1.65, 4.809, 11.246], [-1.663, 4.792, 13.247], [-0.0, 3.835, 13.754], [-0.0, 3.828, 10.731], [3.32, 1.905, 11.226], [3.32, 1.926, 13.209], [4.969, 0.963, 13.757], [4.981, 0.966, 10.728], [1.65, 4.809, 11.246], [1.663, 4.792, 13.247], [3.32, 3.831, 13.747], [3.32, 3.832, 10.756], [0.019, 1.926, 16.365], [0.022, 1.822, 18.525], [1.659, 0.932, 19.087], [1.784, 0.894, 15.659], [0.002, 1.862, 21.802], [-0.017, 1.89, 23.824], [1.658, 0.94, 24.414], [1.556, 0.873, 21.081], [-1.665, 4.808, 16.335], [-1.747, 4.882, 18.293], [-0.016, 3.888, 19.156], [-0.019, 3.973, 15.662], [-1.691, 4.791, 21.803], [-1.711, 4.782, 23.795], [-0.041, 3.833, 24.393], [-0.093, 3.762, 21.343], [3.299, 1.9, 16.411], [3.3, 1.9, 18.423], [4.981, 0.956, 19.001], [4.854, 0.914, 15.731], [3.328, 1.941, 21.741], [3.315, 1.935, 23.93], [4.959, 0.964, 24.484], [5.104, 1.01, 20.962], [1.649, 4.796, 16.326], [1.747, 4.857, 18.309], [3.334, 3.851, 18.91], [3.319, 3.814, 15.811], [1.752, 4.791, 21.827], [1.672, 4.783, 24.006], [3.33, 3.826, 24.54], [3.478, 3.911, 20.87], [0.019, 1.926, 27.073], [0.022, 1.822, 29.234], [1.659, 0.932, 29.796], [1.784, 0.894, 26.368], [-1.665, 4.808, 27.043], [-1.747, 4.882, 29.002], [-0.016, 3.888, 29.864], [-0.019, 3.973, 26.37], [3.299, 1.9, 27.12], [3.3, 1.9, 29.131], [4.981, 0.956, 29.709], [4.854, 0.914, 26.44], [1.649, 4.796, 27.034], [1.747, 4.857, 29.018], [3.334, 3.851, 29.618], [3.319, 3.814, 26.52]]}, "superlattice_after_relaxing": {"cell_A": [[6.64, 0.0, 0.0], [-3.32, 5.75, 0.0], [0.0, 0.0, 31.131]], "symbols": ["Mg", "O", "Zn", "O", "Zn", "O", "Zn", "O", "Zn", "O", "Zn", "O", "Zn", "O", "Zn", "O", "Mg", "O", "Zn", "O", "Zn", "O", "Zn", "O", "Zn", "O", "Mg", "O", "Zn", "O", "Zn", "O", "Mg", "O", "Zn", "O", "Zn", "O", "Zn", "O", "Mg", "O", "Zn", "O", "Zn", "O", "Mg", "O", "Cd", "O", "Zn", "O", "Zn", "O", "Zn", "O", "Zn", "O", "Cd", "O", "Zn", "O", "Zn", "O", "Zn", "O", "Zn", "O", "Cd", "O", "Zn", "O", "Zn", "O", "Zn", "O", "Cd", "O", "Zn", "O", "Cd", "O", "Zn", "O", "Zn", "O", "Cd", "O", "Zn", "O", "Zn", "O", "Zn", "O", "Zn", "O"], "positions_A": [[-0.011, 1.86, 1.139], [-0.006, 1.88, 3.116], [1.667, 0.954, 3.696], [1.666, 0.935, 0.605], [-0.002, 1.917, 6.22], [-0.0, 1.919, 8.209], [1.652, 0.949, 8.757], [1.662, 0.958, 5.682], [-1.692, 4.787, 1.191], [-1.691, 4.778, 3.172], [-0.005, 3.813, 3.648], [-0.01, 3.807, 0.786], [-1.658, 4.783, 6.214], [-1.657, 4.791, 8.198], [-0.001, 3.837, 8.76], [-0.003, 3.824, 5.65], [3.312, 1.886, 1.14], [3.315, 1.925, 3.111], [4.962, 0.956, 3.698], [4.955, 0.934, 0.594], [3.317, 1.914, 6.248], [3.319, 1.915, 8.233], [4.987, 0.949, 8.754], [4.973, 0.958, 5.683], [1.671, 4.789, 1.191], [1.678, 4.78, 3.172], [3.314, 3.814, 3.718], [3.309, 3.804, 0.564], [1.653, 4.783, 6.214], [1.655, 4.791, 8.198], [3.319, 3.846, 8.746], [3.317, 3.822, 5.678], [-0.0, 1.912, 11.292], [0.001, 1.93, 13.272], [1.705, 0.966, 13.756], [1.653, 0.973, 10.739], [-1.66, 4.804, 11.259], [-1.677, 4.791, 13.242], [0.007, 3.879, 13.779], [0.001, 3.822, 10.74], [3.323, 1.912, 11.231], [3.327, 1.959, 13.19], [4.941, 0.966, 13.779], [4.99, 0.973, 10.734], [1.662, 4.806, 11.259], [1.686, 4.797, 13.242], [3.323, 3.835, 13.816], [3.32, 3.83, 10.725], [0.018, 1.929, 16.353], [0.027, 1.832, 18.535], [1.663, 0.948, 19.081], [1.81, 0.918, 15.721], [0.018, 1.879, 21.801], [-0.013, 1.895, 23.844], [1.656, 0.938, 24.422], [1.56, 0.879, 21.093], [-1.667, 4.823, 16.346], [-1.748, 4.893, 18.32], [-0.014, 3.896, 19.145], [0.013, 4.002, 15.758], [-1.672, 4.803, 21.807], [-1.704, 4.783, 23.815], [-0.041, 3.831, 24.404], [-0.082, 3.772, 21.351], [3.321, 1.933, 16.434], [3.315, 1.916, 18.46], [4.993, 0.972, 19.021], [4.851, 0.918, 15.75], [3.328, 1.94, 21.741], [3.31, 1.927, 23.944], [4.962, 0.969, 24.47], [5.115, 1.023, 20.992], [1.685, 4.819, 16.377], [1.768, 4.87, 18.364], [3.349, 3.859, 18.941], [3.325, 3.832, 15.803], [1.756, 4.799, 21.83], [1.665, 4.783, 24.025], [3.329, 3.822, 24.515], [3.49, 3.917, 20.91], [0.006, 1.905, 27.102], [-0.01, 1.802, 29.294], [1.675, 0.932, 29.747], [1.773, 0.889, 26.393], [-1.692, 4.796, 27.036], [-1.805, 4.87, 29.013], [-0.006, 3.917, 29.726], [-0.03, 3.957, 26.407], [3.302, 1.906, 27.094], [3.304, 1.91, 29.121], [4.942, 0.928, 29.73], [4.851, 0.914, 26.435], [1.657, 4.794, 26.993], [1.781, 4.867, 28.986], [3.304, 3.837, 29.686], [3.314, 3.806, 26.502]]}, "run_times": ["r²SCAN+rVV10 relaxation of a strained layer in VASP, 2 runs (32 atoms): 1,944 to 2,363 s each on 16 vCPUs (AMD EPYC).", "r²SCAN and HSE06 levels of a strained layer in VASP, 2 runs (32 atoms): 2,749 to 3,407 s each on 16 vCPUs (AMD EPYC).", "r²SCAN levels of a strained layer, without and with spin–orbit coupling, in VASP, 2 runs (32 atoms): 696 to 1,083 s each on 16 vCPUs (AMD EPYC).", "r²SCAN relaxation of the superlattice in VASP, 2 runs (96 atoms): 2,402 to 3,088 s each on 60 vCPUs (AMD EPYC, Intel Xeon)."]}